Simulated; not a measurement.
{"formula": "Ta3Br7", "space_group": "Cmce", "property": "Bader charges", "method": {"name": "r²SCAN+rVV10, with Bader's analysis of the density", "program": "our DFT code", "known_error": "In our tests on over 100 crystals, our DFT code's and VASP's mean charges of an element differed by 0.01 e in the median, and by about 0.3 e at most, in perchlorates, where our DFT code's match a calculation with all the electrons."}, "notes": ["Sites are numbered by element in the order of the structure's list, and are given only where an element's atoms differ by 0.05 e or more.", "A Bader charge is not an oxidation state: in a salt it's usually smaller, and in an alloy it also counts how the atoms share the space.", "Our own script averages the atoms' charges, and gives any maximum of the density on a bond between two like atoms of a non-metal or metalloid to those atoms.", "The values leave out spin–orbit coupling.", "The remaining notes are on the crystal's structure and ground state.", "The gap of a halide in r²SCAN+rVV10 is typically 25 to 35% too narrow, by our tests."], "values": {"mean_charges_e": {"Ta": 1.27, "Br": -0.54}, "charges_of_unlike_sites_e": {"Ta1": 1.18, "Ta2": 1.32, "Br1": -0.52, "Br2": -0.63, "Br3": -0.56, "Br4": -0.52, "Br5": -0.53}, "mean_basin_volumes_Å3": {"Ta": 14.8, "Br": 31.2}}, "structure": {"cell": {"a": 14.099, "b": 13.248, "c": 11.591}, "sites": [["Ta", "8f", 0, 0.1251, 0.0885], ["Ta", "16g", 0.1046, 0.0581, 0.8923], ["Br", "8d", 0.2558, 0, 0], ["Br", "8e", 0.25, 0.3572, 0.25], ["Br", "8f", 0, 0.1419, 0.7308], ["Br", "16g", 0.1247, 0.0948, 0.2472], ["Br", "16g", 0.1253, 0.2362, 0.9868]], "relaxed_in": "r²SCAN+rVV10", "starting_structure": "a measured one from the Crystallography Open Database"}, "ground_state": {"method": "r²SCAN+rVV10", "program": "our DFT code", "energy_above_hull_meV_per_atom": 0, "magnetic_order": "none"}, "notes_on_the_results": {"notes": ["The basins leave out 3% of the cell, where the density is under 0.001 electrons per bohr³."]}, "run_times": {"this_property": ["Our DFT code, r²SCAN+rVV10 single point with Bader charges (40 atoms, 36 k-points): 20 s on 16 vCPUs (AMD EPYC)."]}}